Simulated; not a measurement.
{"formula": "Sr2CuO2Br2", "space_group": "I4/mmm", "property": "formation and cohesive energy", "units": {"formation energy": "eV per atom", "cohesive energy": "eV per atom"}, "notes": ["These energies are for 0 K, without zero-point motion, and without spin–orbit coupling unless their method names it.", "The starting structure is a calculated one from the Materials Project, with 7 atoms in the primitive cell.", "The ground states with a U are in r²SCAN+U+rVV10 (U = 3 eV on Cu).", "Each ground state has the lowest of a few collinear magnetic orders, which needn't be the real crystal's.", "A method without structure_from relaxed the crystal itself. Its time sums all of its runs on this crystal, with any search of magnetic orders. A method with structure_from starts from that ground state, whose runs its time leaves out, and so does one with relaxed_again_from, which then relaxes the crystal by its own method. Runs on elements and free atoms, which many crystals share, are mostly left out too. Machines differ, so like runs' times can differ severalfold. K-points are counted before symmetry."], "caution": "Some of these results are doubtful; see the notes after them.", "calculated": {"the local density approximation": [{"method": "LDA", "program": "dft", "notes": ["Its PAW files were made for PBE, and in tests two programs' LDA formation energies typically differed by 0.01 eV per atom, and by 0.02 in oxides."], "values": {"formation energy": -2.146}, "magnetic_order": "none", "vCPU_hours": 0.33, "longest_run": "LDA relaxation (7 atoms, 400 k-points, spin-polarised, 11 steps): 29 s on 16 vCPUs (AMD EPYC)"}], "GGAs": [{"method": "BLYP", "program": "dft", "caution": "Some of these results are doubtful; see the notes after them.", "values": {"formation energy": -2.03}, "magnetic_order": "none", "vCPU_hours": 3.2, "longest_run": "BLYP relaxation (7 atoms, 400 k-points, spin-polarised, 17 steps): 3.1 min on 16 vCPUs (AMD EPYC)", "notes_on_the_results": {"notes": ["Its layers, chains or molecules are all but unbound in this functional, so its volume probably depends on where the relaxation stopped."]}}, {"method": "PBE", "program": "dft", "values": {"formation energy": -1.929}, "magnetic_order": "none", "vCPU_hours": 3.8, "longest_run": "PBE relaxation (14 atoms, 280 k-points, spin-polarised, 4 steps): 5.8 min on 16 vCPUs (Intel Xeon)"}, {"method": "PBEsol", "program": "dft", "values": {"formation energy": -1.987}, "magnetic_order": "none", "vCPU_hours": 1.2, "longest_run": "PBEsol relaxation (14 atoms, 400 k-points, spin-polarised, 2 steps): 48 s on 16 vCPUs (AMD EPYC)"}, {"method": "revPBE", "program": "dft", "caution": "Some of these results are doubtful; see the notes after them.", "values": {"formation energy": -1.836}, "magnetic_order": "none", "vCPU_hours": 2.6, "longest_run": "revPBE relaxation (7 atoms, 400 k-points, spin-polarised, 28 steps): 3.1 min on 16 vCPUs (AMD EPYC)", "notes_on_the_results": {"notes": ["Its formation energy is from fcc Sr (space group Fm-3m, ferromagnetic in revPBE, unlike the real metal), fcc Cu (space group Fm-3m), O₂ molecules and solid Br₂ (space group Cmce).", "Its layers, chains or molecules are all but unbound in this functional, so its volume probably depends on where the relaxation stopped."]}}, {"method": "RPBE", "program": "dft", "caution": "Some of these results are doubtful; see the notes after them.", "values": {"formation energy": -1.823}, "magnetic_order": "none", "vCPU_hours": 2.3, "longest_run": "RPBE relaxation (14 atoms, 288 k-points, spin-polarised, 2 steps): 2.0 min on 16 vCPUs (Intel Xeon)", "notes_on_the_results": {"notes": ["Its formation energy is from fcc Sr (space group Fm-3m, ferromagnetic in RPBE, unlike the real metal), fcc Cu (space group Fm-3m), O₂ molecules and solid Br₂ (space group Cmce)."]}}], "GGAs with dispersion forces": [{"method": "PBE+D3", "program": "dft", "values": {"formation energy": -1.99}, "magnetic_order": "none", "vCPU_hours": 1.4, "longest_run": "PBE+D3 relaxation (14 atoms, 400 k-points, spin-polarised, 2 steps): 79 s on 16 vCPUs (Intel Xeon)"}, {"method": "revPBE+D3", "program": "dft", "values": {"formation energy": -1.948}, "magnetic_order": "none", "vCPU_hours": 1.7, "longest_run": "revPBE+D3 relaxation (14 atoms, 400 k-points, spin-polarised, 2 steps): 2.4 min on 16 vCPUs (AMD EPYC)"}], "meta-GGAs": [{"method": "r²SCAN", "program": "dft", "values": {"formation energy": -2.193, "cohesive energy": 4.45}, "magnetic_order": "antiferromagnetic", "vCPU_hours": 6.5, "longest_run": "r²SCAN relaxation (7 atoms, 675 k-points, spin-polarised, 7 steps): 3.4 min on 16 vCPUs (Intel Xeon)", "notes_on_the_results": {"notes": ["Its formation energy is from fcc Sr (space group Fm-3m, ferromagnetic in r²SCAN, unlike the real metal; the moments lower it by about 8 meV per atom), fcc Cu (space group Fm-3m), O₂ molecules and solid Br₂ (space group Cmce)."]}}, {"method": "r²SCAN+D3", "program": "dft", "values": {"formation energy": -2.223}, "magnetic_order": "antiferromagnetic", "vCPU_hours": 4.3, "longest_run": "r²SCAN+D3 relaxation (7 atoms, 400 k-points, spin-polarised, 7 steps): 3.3 min on 16 vCPUs (Intel Xeon)", "notes_on_the_results": {"notes": ["Its formation energy is from fcc Sr (space group Fm-3m, ferromagnetic in r²SCAN+D3, unlike the real metal; the moments lower it by about 8 meV per atom), fcc Cu (space group Fm-3m), O₂ molecules and solid Br₂ (space group Cmce)."]}}, {"method": "r²SCAN+D4", "program": "dft", "values": {"formation energy": -2.206}, "magnetic_order": "antiferromagnetic", "vCPU_hours": 6.4, "longest_run": "r²SCAN+D4 relaxation (7 atoms, 400 k-points, spin-polarised, 9 steps): 3.7 min on 16 vCPUs (Intel Xeon)", "notes_on_the_results": {"notes": ["Its formation energy is from fcc Sr (space group Fm-3m, ferromagnetic in r²SCAN+D4, unlike the real metal; the moments lower it by about 8 meV per atom), fcc Cu (space group Fm-3m), O₂ molecules and solid Br₂ (space group Cmce)."]}}, {"method": "r²SCAN+rVV10", "program": "dft", "values": {"formation energy": -2.233, "cohesive energy": 4.62}, "magnetic_order": "antiferromagnetic", "vCPU_hours": 5.0, "longest_run": "r²SCAN+rVV10 relaxation (7 atoms, 400 k-points, spin-polarised, 7 steps): 2.5 min on 16 vCPUs (Intel Xeon)", "notes_on_the_results": {"notes": ["Its formation energy is from fcc Sr (space group Fm-3m, ferromagnetic in r²SCAN+rVV10, unlike the real metal; the moments lower it by about 8 meV per atom), fcc Cu (space group Fm-3m), O₂ molecules and solid Br₂ (space group Cmce)."]}}], "functionals with a Hubbard U": [{"method": "r²SCAN+U+rVV10", "program": "dft", "is_fitted_to_such_measurements": true, "notes": ["The reference energies of O₂, F₂, Cl₂ and each metal with a U, and most values of U, were fitted to measured formation enthalpies, which may have included this crystal's."], "values": {"formation energy": -2.248}, "magnetic_order": "antiferromagnetic", "vCPU_hours": 2.2, "longest_run": "r²SCAN+U+rVV10 relaxation (7 atoms, 400 k-points, spin-polarised, 10 steps): 2.2 min on 16 vCPUs (AMD EPYC)", "notes_on_the_results": {"notes": ["Its formation energy is from fcc Sr (space group Fm-3m, ferromagnetic in r²SCAN+rVV10, unlike the real metal; the moments lower it by about 8 meV per atom), Cu's fitted energy, O₂'s fitted energy and solid Br₂ (space group Cmce)."]}}], "hybrid functionals": [{"method": "B3LYP", "program": "dft", "caution": "Some of these results are doubtful; see the notes after them.", "values": {"formation energy": -2.165}, "magnetic_order": "antiferromagnetic, undecided", "vCPU_hours": 197, "longest_run": "B3LYP relaxation (14 atoms, 32 k-points, spin-polarised, 26 steps): 4.1 h on 16 vCPUs (AMD EPYC)", "notes_on_the_results": {"notes": ["Its layers, chains or molecules are all but unbound in this functional, so its volume probably depends on where the relaxation stopped."]}}, {"method": "HSE06", "program": "dft", "values": {"formation energy": -2.066}, "magnetic_order": "antiferromagnetic", "vCPU_hours": 32, "longest_run": "HSE06 relaxation (14 atoms, 32 k-points, spin-polarised, 8 steps): 49 min on 16 vCPUs (Intel Xeon)", "notes_on_the_results": {"notes": ["Its formation energy is from fcc Sr (space group Fm-3m, ferromagnetic in the lowest state that our search found in HSE06, unlike the real metal; the moments lower it by about 5 meV per atom), fcc Cu (space group Fm-3m), O₂ molecules and solid Br₂ (space group Cmce)."]}}, {"method": "HSE06+D3", "program": "dft", "values": {"formation energy": -2.157}, "magnetic_order": "antiferromagnetic", "vCPU_hours": 16, "longest_run": "HSE06+D3 relaxation (14 atoms, 32 k-points, spin-polarised, 9 steps): 16 min on 16 vCPUs (Intel Xeon)", "notes_on_the_results": {"notes": ["Its formation energy is from fcc Sr (space group Fm-3m, ferromagnetic in the lowest state that our search found in HSE06+D3, unlike the real metal; the moments lower it by about 5 meV per atom), fcc Cu (space group Fm-3m), O₂ molecules and solid Br₂ (space group Cmce)."]}}, {"method": "HSEsol", "program": "dft", "values": {"formation energy": -2.128}, "magnetic_order": "antiferromagnetic", "vCPU_hours": 19, "longest_run": "HSEsol relaxation (14 atoms, 32 k-points, spin-polarised, 8 steps): 15 min on 16 vCPUs (Intel Xeon)", "notes_on_the_results": {"notes": ["Its formation energy is from fcc Sr (space group Fm-3m, ferromagnetic in the lowest state that our search found in HSEsol, unlike the real metal), fcc Cu (space group Fm-3m), O₂ molecules and solid Br₂ (space group Cmce)."]}}, {"method": "PBE0", "program": "dft", "values": {"formation energy": -2.087}, "magnetic_order": "antiferromagnetic", "vCPU_hours": 30, "longest_run": "PBE0 relaxation (14 atoms, 32 k-points, spin-polarised, 8 steps): 36 min on 16 vCPUs (AMD EPYC)"}, {"method": "r²SCAN0", "program": "dft", "values": {"formation energy": -2.279}, "magnetic_order": "antiferromagnetic", "vCPU_hours": 20, "longest_run": "r²SCAN0 relaxation (14 atoms, 32 k-points, spin-polarised, 7 steps): 18 min on 16 vCPUs (Intel Xeon)", "notes_on_the_results": {"notes": ["Its formation energy is from fcc Sr (space group Fm-3m, ferromagnetic in the lowest state that our search found in r²SCAN0, unlike the real metal), fcc Cu (space group Fm-3m), O₂ molecules and solid Br₂ (space group Cmce)."]}}, {"method": "r²SCANh", "program": "dft", "values": {"formation energy": -2.224}, "magnetic_order": "antiferromagnetic", "vCPU_hours": 16, "longest_run": "r²SCANh relaxation (14 atoms, 32 k-points, spin-polarised, 5 steps): 11 min on 16 vCPUs (Intel Xeon)", "notes_on_the_results": {"notes": ["Its formation energy is from fcc Sr (space group Fm-3m, ferromagnetic in the lowest state that our search found in r²SCANh, unlike the real metal; the moments lower it by about 15 meV per atom), fcc Cu (space group Fm-3m), O₂ molecules and solid Br₂ (space group Cmce)."]}}]}, "notes_on_the_results": {"notes_on_several_methods": [{"methods": ["BLYP", "revPBE", "RPBE", "B3LYP"], "note": "Its relaxation moved far from the starting structure, so its bonding may differ from the real crystal's."}]}}